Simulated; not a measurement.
{"material": "amorphous Sb₂₃Ge₇Se₄₆Te₂₄", "family": "selector and phase-change alloys", "design": {"base": "Se", "second": "Te", "second_percent": 24, "third": "Ge", "third_percent": 7, "fourth": "Sb", "fourth_percent": 23}, "nominal_atomic_percent": {"Ge": 7.0, "Sb": 23.0, "Se": 46.0, "Te": 24.0}, "method": "One cell of this glass, which learned potentials quenched from the melt and DFT then relaxed. One cell's values scatter about the glass's. The melts were cooled under a load, which was chosen to bring six trial glasses near their measured densities. So fast a quench leaves more disorder than a real glass has, and the composition may really crystallise or unmix. VASP then calculated the cells in r²SCAN+rVV10 at one k-point, without spin. A cell counts as relaxed if no force is over 0.15 eV/Å. A learned potential proposes how the ions follow a strain or a field, and directions in which it slides are pinned. That can leave one cell's modulus a fifth too high. The moduli are Voigt's averages, an upper bound. Neighbours are counted within 0.4 Å of the sum of their covalent radii but not across four-membered rings, and their means are over the atoms. The mean bond length averages each kind of bond's median. The formation energy is from the elements' crystals and molecules, whose runs had their own cutoff and k-meshes, with no correction. The electrons' responses are plain r²SCAN's. The spectrum is of independent electrons on a finer mesh, with the empty bands raised by HSE06's shift. Tauc's line is fitted where α is 100,000 to 400,000 per cm. The index is at 1550 nm, from that spectrum alone. The index leaves out the defects' absorption, below the Tauc gap or under 0.25 eV in r²SCAN. A nearly gapless cell's index can be a fifth from the others'.", "check_against_measurements": {"summary": "Against measurements on chalcogenide films and glasses, this method's mean error, and its root-mean-square error in a change, were: density 3% low and 4% (32 cases, and 1 with no value); Young's modulus 14% low and 20% (32 cases); index 7% high and 11% (18 cases); dielectric constant κ 4% high and 24% (8 cases, and 2 with no value); Tauc gap 22% low and 29% (27 cases). Over amorphous materials of all sorts, they were 1% high and 2% for 50 bond lengths, and 1% high and 13% for 53 coordination numbers. Between like materials the Tauc gap did no better than predicting no change. There were too few cases to judge dielectric constant κ. No formation energy or thermal conductivity was compared.", "properties": {"density": {"bar": "met", "least_change_taken_as_resolved": "10%"}, "Young's modulus": {"bar": "missed, with an error in a change of 20%, against a bar of 13% and 44% for predicting no change", "least_change_taken_as_resolved": "22%"}, "refractive index": {"bar": "missed, with an error in a change of 11%, against a bar of 3.5% and 22% for predicting no change", "least_change_taken_as_resolved": "13%"}, "mean bond length": {"bar": "missed, with an error in a change of 2.7% among films, against a bar of 2% and 22% for predicting no change", "least_change_taken_as_resolved": "4%"}, "mean coordination number": {"bar": "missed, with an error in a change of 13% (15% among films), against a bar of 10% and 69% for predicting no change", "least_change_taken_as_resolved": "17%"}}, "failed": {"Tauc gap, between like materials": "an error in a change of 29%, against a bar of 9% and 24% for predicting no change"}}, "atoms_in_the_cell": {"Ge": 7, "Sb": 22, "Se": 44, "Te": 23}, "density_g_per_cm3": 5.237, "youngs_modulus_gpa": 19.98, "mean_coordination": 2.521, "mean_bond_length_angstrom": 2.631, "formation_energy_ev_per_atom": -0.11, "bulk_modulus_gpa": 17.123, "shear_modulus_gpa": 7.652, "failures": [], "structure_from_the_learned_potential": {"cubic_cell_side_angstrom": 14.503, "positions_angstrom": {"Ge": [[8.474, 7.104, 6.565], [2.418, 11.381, 11.389], [6.183, 4.192, 11.632], [9.765, 7.61, 2.955], [2.56, 5.599, 11.603], [11.803, 2.064, 12.153], [9.396, 8.783, 9.732]], "Sb": [[7.948, 13.45, 3.62], [5.498, 1.06, 1.33], [3.474, 8.946, 13.665], [7.47, 0.533, 11.382], [12.621, 0.021, 6.005], [5.307, 4.143, 3.375], [11.106, 12.911, 1.329], [11.495, 2.807, 8.771], [13.18, 10.796, 3.781], [9.464, 4.768, 12.503], [4.467, 0.513, 7.119], [12.361, 7.71, 11.495], [5.934, 7.696, 1.877], [0.309, 1.423, 0.742], [12.265, 5.325, 5.575], [0.599, 11.608, 7.96], [6.048, 4.027, 7.489], [11.43, 2.981, 2.169], [6.829, 12.005, 0.214], [8.867, 13.787, 7.764], [2.454, 3.616, 6.215], [11.153, 10.962, 7.33]], "Se": [[13.516, 3.736, 0.88], [2.211, 11.819, 13.744], [4.659, 5.544, 1.266], [8.186, 4.153, 10.299], [10.167, 7.054, 8.24], [11.472, 5.995, 3.049], [10.74, 0.892, 10.332], [3.49, 2.473, 8.482], [12.352, 13.1, 8.191], [8.14, 6.296, 1.895], [0.876, 11.78, 4.824], [13.677, 1.568, 8.096], [3.327, 2.546, 2.758], [2.524, 9.785, 7.799], [3.789, 9.464, 11.129], [1.786, 3.38, 11.76], [12.443, 4.065, 11.016], [7.475, 12.438, 6.008], [7.119, 0.946, 8.757], [0.96, 7.08, 10.638], [12.538, 6.21, 13.678], [7.147, 4.841, 13.685], [2.343, 6.571, 13.748], [6.444, 7.891, 7.516], [6.047, 8.569, 13.917], [9.201, 8.753, 4.946], [11.277, 12.299, 4.629], [12.339, 0.502, 2.291], [7.227, 2.712, 2.352], [10.098, 2.375, 13.74], [5.387, 13.886, 3.386], [10.606, 9.299, 1.438], [4.04, 5.653, 6.878], [4.75, 5.847, 10.629], [8.005, 4.965, 5.75], [7.759, 14.416, 0.332], [1.898, 0.572, 6.152], [12.893, 3.08, 4.496], [5.923, 2.141, 5.663], [13.451, 9.786, 7.007], [7.992, 11.11, 2.419], [13.525, 11.905, 1.42], [11.084, 10.416, 9.982], [0.167, 11.266, 10.596]], "Te": [[6.182, 12.5, 11.289], [13.838, 0.52, 12.739], [0.798, 7.054, 8.049], [3.423, 7.39, 4.506], [1.529, 5.422, 3.604], [13.434, 9.802, 13.079], [7.197, 9.903, 8.918], [3.627, 13.3, 10.135], [8.846, 11.395, 12.801], [2.508, 3.061, 14.307], [14.376, 7.152, 4.994], [0.112, 4.348, 7.8], [10.055, 1.255, 6.13], [1.648, 14.046, 3.864], [5.041, 1.864, 11.801], [9.542, 7.878, 12.149], [2.817, 14.378, 13.993], [12.896, 8.166, 0.799], [5.227, 10.062, 4.757], [4.329, 11.422, 7.048], [3.918, 11.13, 2.564], [2.36, 8.804, 2.268], [11.062, 13.172, 12.993]]}}, "structure_relaxed_by_dft": {"cubic_cell_side_angstrom": 14.491, "positions_angstrom": {"Ge": [[8.521, 7.113, 6.525], [2.205, 11.606, 11.364], [6.285, 4.332, 11.515], [9.863, 7.544, 2.901], [2.595, 5.574, 11.662], [11.673, 2.035, 12.179], [9.383, 8.767, 9.773]], "Sb": [[7.982, 13.462, 3.626], [5.729, 1.203, 1.414], [3.23, 9.008, 13.744], [7.456, 0.455, 11.442], [12.585, 14.487, 5.976], [5.384, 4.23, 3.443], [11.083, 12.704, 1.256], [11.471, 2.82, 8.78], [13.223, 10.778, 3.802], [9.523, 4.851, 12.484], [4.668, 0.458, 7.183], [12.515, 7.752, 11.47], [5.957, 7.718, 1.85], [14.338, 1.032, 0.882], [12.425, 5.117, 5.732], [0.534, 11.6, 7.856], [6.074, 4.029, 7.488], [11.37, 3.144, 2.156], [6.695, 12.058, 0.313], [8.87, 13.739, 7.759], [2.518, 3.461, 6.096], [11.081, 10.903, 7.353]], "Se": [[13.556, 3.503, 0.762], [1.851, 12.364, 13.691], [4.69, 5.54, 1.295], [8.26, 4.397, 10.192], [10.261, 7.199, 8.177], [11.613, 5.985, 3.075], [10.59, 0.939, 10.332], [3.634, 2.493, 8.436], [12.274, 13.076, 8.16], [8.233, 6.382, 1.706], [0.947, 11.775, 4.835], [13.625, 1.501, 8.115], [3.442, 2.581, 2.871], [2.435, 9.762, 7.747], [3.512, 9.624, 11.215], [1.656, 3.356, 11.808], [12.471, 3.974, 11.036], [7.458, 12.424, 5.991], [7.194, 0.967, 8.808], [0.901, 6.779, 10.542], [12.684, 6.254, 13.662], [7.159, 4.976, 13.59], [2.368, 6.517, 13.816], [6.472, 7.839, 7.509], [5.83, 8.682, 13.902], [9.247, 8.727, 4.867], [11.269, 12.228, 4.611], [12.023, 0.486, 2.302], [7.399, 2.853, 2.432], [10.022, 2.394, 13.799], [5.438, 13.93, 3.351], [10.751, 9.271, 1.408], [4.017, 5.571, 6.801], [4.709, 5.871, 10.555], [8.076, 4.96, 5.736], [7.863, 14.402, 0.374], [2.004, 0.514, 6.266], [13.002, 3.014, 4.368], [6.088, 2.099, 5.696], [13.372, 9.712, 7.083], [7.978, 11.114, 2.421], [13.599, 11.972, 1.453], [10.976, 10.493, 10.009], [14.469, 11.365, 10.572]], "Te": [[5.971, 12.524, 11.296], [13.551, 0.286, 12.716], [0.821, 6.971, 7.894], [3.443, 7.404, 4.541], [1.573, 5.392, 3.582], [13.654, 9.859, 13.013], [7.15, 9.833, 8.956], [3.429, 13.46, 10.061], [8.532, 11.323, 12.789], [2.364, 2.505, 14.16], [14.347, 7.092, 4.991], [0.14, 4.261, 7.732], [10.015, 1.236, 6.117], [1.642, 14.112, 3.931], [5.141, 2.02, 11.68], [9.701, 7.935, 12.22], [3.472, 14.346, 13.937], [13.053, 8.186, 0.798], [5.181, 10.07, 4.752], [4.273, 11.388, 7.067], [3.833, 11.07, 2.573], [2.177, 8.783, 2.381], [10.941, 13.004, 12.919]]}}, "run_times": ["melt and quench on a learned NEP in LAMMPS, and an anneal on PET-MAD-S 1.6, 6 runs (96 to 104 atoms): 781 to 891 s each on 4 vCPUs (AMD EPYC).", "r²SCAN+rVV10 relaxation in VASP, 6 runs (96 to 104 atoms): 628 to 3,211 s each on 16 vCPUs (AMD EPYC, Intel Xeon).", "r²SCAN response to a field in VASP, 2 runs (96 atoms): 2,443 to 3,496 s each on 16 vCPUs (AMD EPYC, Intel Xeon).", "r²SCAN+rVV10 force constants in VASP (96 atoms): 533 s on 16 vCPUs (Intel Xeon).", "r²SCAN+rVV10 elastic constants in VASP, 6 runs (96 to 104 atoms): 723 to 2,102 s each on 16 vCPUs (AMD EPYC, Intel Xeon).", "HSE06 levels in VASP, 4 runs (96 to 104 atoms): 171 to 218 s each on 16 vCPUs (AMD EPYC, Intel Xeon).", "r²SCAN optical spectrum in VASP, 4 runs (96 to 104 atoms): 343 to 856 s each on 16 vCPUs (AMD EPYC, Intel Xeon).", "r²SCAN response to a field in VASP, with no result, 2 runs: 134 to 146 s each on 16 vCPUs (AMD EPYC)."]}